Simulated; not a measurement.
{"material": "amorphous DyLaO₃ on GaN", "family": "amorphous insulators on GaN and silicon carbide", "design": {"channel": "GaN", "host": "La", "guest": "Dy", "share": 0.5, "nitrogen": 0}, "what": "one periodic stack of amorphous DyLaO₃ and GaN(0001), with two interfaces", "formula": "Dy20Ga120La20H18N120O69", "method": "Quenched from the melt with the learned potential PET-MAD, and partly relaxed in r²SCAN (our DFT code) with the channel's inner planes held. The barriers use this stack's line-up, HSE06 edges for the channel, and dielectric-dependent PBE0 edges for the vibrating glass. The channel is two mirrored halves, whose backs are capped with hydrogen and face each other across a gap.", "check_against_measurements": {"summary": "Barriers for holes were compared with 18 photoemission values from three groups, mostly of simple oxides on GaN. A change of insulator within one group's values was 0.63 eV off, against 1.03 eV for predicting no change, but among the metal oxides alone it was hardly better than predicting no change. Barriers for electrons failed the same check (1.6 eV off, no better than no change), and oxynitrides, the interface's own dipole and the other properties are unchecked.", "properties": {"barrier for holes": {"bar": "missed, with an error in a change of 0.63 eV, where 0.5 was allowed and predicting no change gives 1.03", "least_change_taken_as_resolved": "0.65 eV"}}, "failed": {"barrier for electrons": "an error in a change of 1.63 eV, against a bar of 0.50 and 1.60 for predicting no change"}}, "known_limit": "Against 12 measured cases on GaN and SiC, ten of this method's conduction edges were within about 0.8 eV, as often high as low. MgO's was about 3 eV too low, and that of an oxide of Al and Ti 1.5 eV too high. So a change in the barrier for electrons between insulators was no better than predicting none. Where our DFT code holds a lanthanide's 4f shell in the core, it uses pslibrary's PAW files with an added f projector. That projector was set by agreement with VASP, so a repeat in VASP isn't wholly independent.", "caveats": ["The learned potential treated Dy as Y. DFT has Dy with its 4f shell in the core, so the edges leave out any 4f levels.", "By our own rule, a cell is partly crystallised if its cations' strongest Bragg peak is over half a perfect crystal's. Glassy ones have 0.15 to 0.4 of it, and some lie between.", "The hybrid's gaps of these glasses can miss those of real films by about 2 eV either way. Silica's is 9.9 eV against a measured 8.9 (Afanas'ev and Stesmans, 2000), and MgO's barriers on GaN are 2.3 eV for holes and 0.1 for electrons, against a measured 1.2 and 2.8 (Supardan and colleagues, 2019)."], "against_photoemission": "This very pair wasn't compared. In the check's La₂O₃ on GaN, the barrier for holes is 0.97 eV below one group's measured value. This design may miss by another amount.", "quench_ps": 13.8, "partly_crystallised": false, "strongest_bragg_peak_of_the_cations": 0.348, "barriers_ev": {"electrons": 2.148, "holes": -0.02}, "r2scan_gap_at_one_k_point_ev": 1.689, "largest_force_left_ev_angstrom": 0.371, "structure_from_learned_potential": {"lattice_angstrom": [[9.567, 5.524, 0.0], [-9.567, 5.524, 0.0], [0.0, 0.0, 47.756]], "sites_fractional": [["Ga", 0.997, 0.49, 0.5844], ["Ga", 0.1711, 0.8377, 0.5865], ["Ga", 0.9986, 0.9933, 0.5914], ["Ga", 0.1734, 0.3331, 0.5894], ["Ga", 0.3244, 0.6646, 0.5918], ["Ga", 0.335, 0.1678, 0.5898], ["Ga", 0.5133, 0.5073, 0.5894], ["Ga", 0.663, 0.832, 0.5884], ["Ga", 0.4985, 0.0018, 0.5908], ["Ga", 0.6655, 0.3352, 0.5758], ["Ga", 0.8436, 0.6658, 0.5863], ["Ga", 0.8397, 0.1676, 0.58], ["N", 0.1627, 0.6634, 0.5741], ["N", 0.3392, 0.0049, 0.574], ["N", 0.1647, 0.162, 0.5759], ["N", 0.3403, 0.5032, 0.5766], ["N", 0.4948, 0.8326, 0.5763], ["N", 0.4987, 0.3362, 0.5735], ["N", 0.6758, 0.6712, 0.5743], ["N", 0.8334, 0.9973, 0.5748], ["N", 0.6701, 0.1672, 0.5742], ["N", 0.8348, 0.499, 0.571], ["N", 0.0035, 0.8363, 0.5737], ["N", 0.0083, 0.3296, 0.5722], ["Ga", 0.168, 0.6676, 0.5333], ["Ga", 0.3342, 0.0011, 0.5336], ["Ga", 0.1656, 0.1654, 0.5345], ["Ga", 0.3342, 0.5013, 0.5346], ["Ga", 0.4981, 0.8324, 0.5346], ["Ga", 0.4951, 0.3336, 0.5321], ["Ga", 0.6674, 0.6669, 0.5335], ["Ga", 0.8339, 0.9966, 0.5329], ["Ga", 0.6651, 0.1632, 0.5313], ["Ga", 0.8362, 0.5032, 0.5306], ["Ga", 0.0011, 0.8348, 0.5332], ["Ga", 0.0033, 0.3343, 0.5315], ["N", 0.0, 0.5, 0.5197], ["N", 0.1667, 0.8333, 0.5197], ["N", 0.0, 0.0, 0.5197], ["N", 0.1667, 0.3333, 0.5197], ["N", 0.3333, 0.6667, 0.5197], ["N", 0.3333, 0.1667, 0.5197], ["N", 0.5, 0.5, 0.5197], ["N", 0.6667, 0.8333, 0.5197], ["N", 0.5, 0.0, 0.5197], ["N", 0.6667, 0.3333, 0.5197], ["N", 0.8333, 0.6667, 0.5197], ["N", 0.8333, 0.1667, 0.5197], ["Ga", 0.0, 0.5, 0.4788], ["Ga", 0.1667, 0.8333, 0.4788], ["Ga", 0.0, 0.0, 0.4788], ["Ga", 0.1667, 0.3333, 0.4788], ["Ga", 0.3333, 0.6667, 0.4788], ["Ga", 0.3333, 0.1667, 0.4788], ["Ga", 0.5, 0.5, 0.4788], ["Ga", 0.6667, 0.8333, 0.4788], ["Ga", 0.5, 0.0, 0.4788], ["Ga", 0.6667, 0.3333, 0.4788], ["Ga", 0.8333, 0.6667, 0.4788], ["Ga", 0.8333, 0.1667, 0.4788], ["N", 0.1667, 0.6667, 0.4653], ["N", 0.3333, 1.0, 0.4653], ["N", 0.1667, 0.1667, 0.4653], ["N", 0.3333, 0.5, 0.4653], ["N", 0.5, 0.8333, 0.4653], ["N", 0.5, 0.3333, 0.4653], ["N", 0.6667, 0.6667, 0.4653], ["N", 0.8333, 1.0, 0.4653], ["N", 0.6667, 0.1667, 0.4653], ["N", 0.8333, 0.5, 0.4653], ["N", 0.0, 0.8333, 0.4653], ["N", 1.0, 0.3333, 0.4653], ["Ga", 0.1667, 0.6667, 0.4244], ["Ga", 0.3333, 1.0, 0.4244], ["Ga", 0.1667, 0.1667, 0.4244], ["Ga", 0.3333, 0.5, 0.4244], ["Ga", 0.5, 0.8333, 0.4244], ["Ga", 0.5, 0.3333, 0.4244], ["Ga", 0.6667, 0.6667, 0.4244], ["Ga", 0.8333, 1.0, 0.4244], ["Ga", 0.6667, 0.1667, 0.4244], ["Ga", 0.8333, 0.5, 0.4244], ["Ga", 0.0, 0.8333, 0.4244], ["Ga", 1.0, 0.3333, 0.4244], ["N", 0.0, 0.5, 0.411], ["N", 0.1667, 0.8333, 0.411], ["N", 0.0, 0.0, 0.411], ["N", 0.1667, 0.3333, 0.411], ["N", 0.3333, 0.6667, 0.411], ["N", 0.3333, 0.1667, 0.411], ["N", 0.5, 0.5, 0.411], ["N", 0.6667, 0.8333, 0.411], ["N", 0.5, 0.0, 0.411], ["N", 0.6667, 0.3333, 0.411], ["N", 0.8333, 0.6667, 0.411], ["N", 0.8333, 0.1667, 0.411], ["Ga", 0.0, 0.5, 0.37], ["Ga", 0.1667, 0.8333, 0.37], ["Ga", 0.0, 0.0, 0.37], ["Ga", 0.1667, 0.3333, 0.37], ["Ga", 0.3333, 0.6667, 0.37], ["Ga", 0.3333, 0.1667, 0.37], ["Ga", 0.5, 0.5, 0.37], ["Ga", 0.6667, 0.8333, 0.37], ["Ga", 0.5, 0.0, 0.37], ["Ga", 0.6667, 0.3333, 0.37], ["Ga", 0.8333, 0.6667, 0.37], ["Ga", 0.8333, 0.1667, 0.37], ["N", 0.1667, 0.6667, 0.3566], ["N", 0.3333, 1.0, 0.3566], ["N", 0.1667, 0.1667, 0.3566], ["N", 0.3333, 0.5, 0.3566], ["N", 0.5, 0.8333, 0.3566], ["N", 0.5, 0.3333, 0.3566], ["N", 0.6667, 0.6667, 0.3566], ["N", 0.8333, 1.0, 0.3566], ["N", 0.6667, 0.1667, 0.3566], ["N", 0.8333, 0.5, 0.3566], ["N", 0.0, 0.8333, 0.3566], ["N", 1.0, 0.3333, 0.3566], ["H", 0.3333, 1.0, 0.3352], ["H", 0.1667, 0.1667, 0.3352], ["H", 0.3333, 0.5, 0.3352], ["H", 0.5, 0.8333, 0.3352], ["H", 0.6667, 0.6667, 0.3352], ["H", 0.6667, 0.1667, 0.3352], ["H", 0.8333, 0.5, 0.3352], ["H", 0.0, 0.8333, 0.3352], ["H", 1.0, 0.3333, 0.3352], ["Ga", 0.0013, 0.5019, 0.9957], ["Ga", 0.1667, 0.8301, 0.007], ["Ga", 0.006, 0.0029, 0.9983], ["Ga", 0.1595, 0.328, 0.9977], ["Ga", 0.3435, 0.6633, 0.9985], ["Ga", 0.3402, 0.1664, 0.9971], ["Ga", 0.4971, 0.4915, 0.003], ["Ga", 0.6703, 0.8364, 0.0093], ["Ga", 0.4862, 0.986, 0.0025], ["Ga", 0.6687, 0.3368, 0.0016], ["Ga", 0.8302, 0.6621, 0.9972], ["Ga", 0.8232, 0.1645, 0.9974], ["N", 0.1738, 0.665, 0.012], ["N", 0.3278, 0.9999, 0.0152], ["N", 0.1712, 0.1668, 0.012], ["N", 0.3274, 0.4925, 0.0133], ["N", 0.5002, 0.8292, 0.0156], ["N", 0.4998, 0.3277, 0.0151], ["N", 0.6677, 0.6665, 0.0137], ["N", 0.8386, 0.0044, 0.0128], ["N", 0.6574, 0.1586, 0.013], ["N", 0.8387, 0.5048, 0.0132], ["N", 0.9973, 0.8305, 0.012], ["N", 0.9934, 0.331, 0.0111], ["Ga", 0.167, 0.6638, 0.0543], ["Ga", 0.3337, 0.0025, 0.0557], ["Ga", 0.1688, 0.1679, 0.0533], ["Ga", 0.3315, 0.4983, 0.0542], ["Ga", 0.4978, 0.8324, 0.0563], ["Ga", 0.4996, 0.3313, 0.0551], ["Ga", 0.6671, 0.6643, 0.0555], ["Ga", 0.8371, 0.0042, 0.055], ["Ga", 0.6663, 0.1662, 0.0541], ["Ga", 0.835, 0.501, 0.0539], ["Ga", 0.9977, 0.833, 0.0545], ["Ga", 0.9995, 0.3336, 0.0529], ["N", 0.0, 0.5, 0.0678], ["N", 0.1667, 0.8333, 0.0678], ["N", 0.0, 0.0, 0.0678], ["N", 0.1667, 0.3333, 0.0678], ["N", 0.3333, 0.6667, 0.0678], ["N", 0.3333, 0.1667, 0.0678], ["N", 0.5, 0.5, 0.0678], ["N", 0.6667, 0.8333, 0.0678], ["N", 0.5, 0.0, 0.0678], ["N", 0.6667, 0.3333, 0.0678], ["N", 0.8333, 0.6667, 0.0678], ["N", 0.8333, 0.1667, 0.0678], ["Ga", 0.0, 0.5, 0.1088], ["Ga", 0.1667, 0.8333, 0.1088], ["Ga", 0.0, 0.0, 0.1088], ["Ga", 0.1667, 0.3333, 0.1088], ["Ga", 0.3333, 0.6667, 0.1088], ["Ga", 0.3333, 0.1667, 0.1088], ["Ga", 0.5, 0.5, 0.1088], ["Ga", 0.6667, 0.8333, 0.1088], ["Ga", 0.5, 0.0, 0.1088], ["Ga", 0.6667, 0.3333, 0.1088], ["Ga", 0.8333, 0.6667, 0.1088], ["Ga", 0.8333, 0.1667, 0.1088], ["N", 0.1667, 0.6667, 0.1222], ["N", 0.3333, 1.0, 0.1222], ["N", 0.1667, 0.1667, 0.1222], ["N", 0.3333, 0.5, 0.1222], ["N", 0.5, 0.8333, 0.1222], ["N", 0.5, 0.3333, 0.1222], ["N", 0.6667, 0.6667, 0.1222], ["N", 0.8333, 1.0, 0.1222], ["N", 0.6667, 0.1667, 0.1222], ["N", 0.8333, 0.5, 0.1222], ["N", 0.0, 0.8333, 0.1222], ["N", 1.0, 0.3333, 0.1222], ["Ga", 0.1667, 0.6667, 0.1632], ["Ga", 0.3333, 1.0, 0.1632], ["Ga", 0.1667, 0.1667, 0.1632], ["Ga", 0.3333, 0.5, 0.1632], ["Ga", 0.5, 0.8333, 0.1632], ["Ga", 0.5, 0.3333, 0.1632], ["Ga", 0.6667, 0.6667, 0.1632], ["Ga", 0.8333, 1.0, 0.1632], ["Ga", 0.6667, 0.1667, 0.1632], ["Ga", 0.8333, 0.5, 0.1632], ["Ga", 0.0, 0.8333, 0.1632], ["Ga", 1.0, 0.3333, 0.1632], ["N", 0.0, 0.5, 0.1766], ["N", 0.1667, 0.8333, 0.1766], ["N", 0.0, 0.0, 0.1766], ["N", 0.1667, 0.3333, 0.1766], ["N", 0.3333, 0.6667, 0.1766], ["N", 0.3333, 0.1667, 0.1766], ["N", 0.5, 0.5, 0.1766], ["N", 0.6667, 0.8333, 0.1766], ["N", 0.5, 0.0, 0.1766], ["N", 0.6667, 0.3333, 0.1766], ["N", 0.8333, 0.6667, 0.1766], ["N", 0.8333, 0.1667, 0.1766], ["Ga", 0.0, 0.5, 0.2175], ["Ga", 0.1667, 0.8333, 0.2175], ["Ga", 0.0, 0.0, 0.2175], ["Ga", 0.1667, 0.3333, 0.2175], ["Ga", 0.3333, 0.6667, 0.2175], ["Ga", 0.3333, 0.1667, 0.2175], ["Ga", 0.5, 0.5, 0.2175], ["Ga", 0.6667, 0.8333, 0.2175], ["Ga", 0.5, 0.0, 0.2175], ["Ga", 0.6667, 0.3333, 0.2175], ["Ga", 0.8333, 0.6667, 0.2175], ["Ga", 0.8333, 0.1667, 0.2175], ["N", 0.1667, 0.6667, 0.2309], ["N", 0.3333, 1.0, 0.2309], ["N", 0.1667, 0.1667, 0.2309], ["N", 0.3333, 0.5, 0.2309], ["N", 0.5, 0.8333, 0.2309], ["N", 0.5, 0.3333, 0.2309], ["N", 0.6667, 0.6667, 0.2309], ["N", 0.8333, 1.0, 0.2309], ["N", 0.6667, 0.1667, 0.2309], ["N", 0.8333, 0.5, 0.2309], ["N", 0.0, 0.8333, 0.2309], ["N", 1.0, 0.3333, 0.2309], ["H", 0.3333, 1.0, 0.2523], ["H", 0.1667, 0.1667, 0.2523], ["H", 0.3333, 0.5, 0.2523], ["H", 0.5, 0.8333, 0.2523], ["H", 0.6667, 0.6667, 0.2523], ["H", 0.6667, 0.1667, 0.2523], ["H", 0.8333, 0.5, 0.2523], ["H", 0.0, 0.8333, 0.2523], ["H", 1.0, 0.3333, 0.2523], ["O", 0.4726, 0.9662, 0.9079], ["O", 0.5219, 0.4815, 0.735], ["La", 0.2844, 0.7207, 0.7041], ["O", 0.4724, 0.5499, 0.9113], ["La", 0.8983, 0.0288, 0.7402], ["O", 0.2865, 0.2538, 0.8998], ["O", 0.8902, 0.8169, 0.838], ["O", 0.7216, 0.8181, 0.7598], ["O", 0.7377, 0.6704, 0.6913], ["O", 0.2635, 0.9506, 0.8586], ["O", 0.113, 0.7871, 0.915], ["Dy", 0.0449, 0.7898, 0.8696], ["O", 0.4272, 0.1819, 0.7214], ["O", 0.9877, 0.9422, 0.8872], ["La", 0.2624, 0.0445, 0.7527], ["La", 0.3931, 0.1313, 0.889], ["O", 0.0207, 0.1981, 0.697], ["La", 0.7328, 0.4799, 0.8432], ["O", 0.3694, 0.3727, 0.6829], ["Dy", 0.5637, 0.3808, 0.7009], ["O", 0.6621, 0.8288, 0.6266], ["O", 0.1323, 0.0385, 0.8124], ["Dy", 0.7405, 0.7762, 0.8774], ["O", 0.8689, 0.6427, 0.6239], ["O", 0.8244, 0.3367, 0.8555], ["O", 0.3585, 0.1868, 0.6271], ["Dy", 0.0568, 0.6321, 0.6437], ["O", 0.08, 0.4673, 0.7192], ["O", 0.4261, 0.9415, 0.6849], ["Dy", 0.3439, 0.3456, 0.94], ["O", 0.5345, 0.1306, 0.7718], ["Dy", 0.5579, 0.0693, 0.7256], ["La", 0.7104, 0.126, 0.8773], ["Dy", 0.9552, 0.4261, 0.7625], ["O", 0.136, 0.4537, 0.7894], ["O", 0.0088, 0.0066, 0.9599], ["La", 0.2496, 0.3821, 0.7227], ["Dy", 0.2909, 0.7108, 0.7741], ["O", 0.5439, 0.0646, 0.8365], ["La", 0.0517, 0.4445, 0.8386], ["O", 0.6496, 0.2293, 0.6871], ["La", 0.3021, 0.7715, 0.931], ["O", 0.4611, 0.7614, 0.805], ["O", 0.1493, 0.2893, 0.841], ["La", 0.6734, 0.7586, 0.8074], ["O", 0.4234, 0.9363, 0.9663], ["O", 0.8295, 0.6345, 0.8906], ["O", 0.1812, 0.8434, 0.6244], ["Dy", 0.5752, 0.1345, 0.946], ["O", 0.5242, 0.0445, 0.6282], ["O", 0.8147, 0.6702, 0.9586], ["O", 0.4573, 0.6821, 0.681], ["La", 0.3805, 0.8229, 0.8433], ["Dy", 0.3609, 0.0993, 0.819], ["Dy", 0.9798, 0.0549, 0.8471], ["O", 0.2631, 0.8673, 0.8017], ["O", 0.6717, 0.9432, 0.7104], ["Dy", 0.9571, 0.8443, 0.9298], ["O", 0.9176, 0.1115, 0.8008], ["O", 0.3782, 0.1759, 0.959], ["O", 0.0203, 0.539, 0.9584], ["La", 0.3668, 0.4418, 0.8666], ["O", 0.7766, 0.4444, 0.7329], ["O", 0.6409, 0.263, 0.9083], ["Dy", 0.3714, 0.5088, 0.6494], ["O", 0.6955, 0.3419, 0.9642], ["La", 0.9355, 0.6727, 0.717], ["O", 0.888, 0.4778, 0.6731], ["Dy", 0.8835, 0.3047, 0.7], ["O", 0.021, 0.8842, 0.7441], ["O", 0.8275, 0.1735, 0.6539], ["O", 0.0597, 0.6534, 0.7624], ["La", 0.8306, 0.4852, 0.9295], ["Dy", 0.7564, 0.7201, 0.6466], ["La", 0.3048, 0.0112, 0.6565], ["O", 0.1415, 0.1882, 0.7506], ["O", 0.4026, 0.676, 0.9621], ["Dy", 0.0173, 0.1646, 0.6526], ["O", 0.9676, 0.9712, 0.63], ["Dy", 0.956, 0.1454, 0.9343], ["O", 0.5561, 0.5323, 0.6277], ["La", 0.7044, 0.1235, 0.7989], ["O", 0.7853, 0.1361, 0.959], ["O", 0.9276, 0.1838, 0.8922], ["La", 0.6063, 0.3857, 0.7705], ["La", 0.6055, 0.9383, 0.6625], ["O", 0.1472, 0.3095, 0.9588], ["O", 0.8141, 0.1985, 0.743], ["O", 0.2589, 0.5968, 0.8632], ["La", 0.0119, 0.7822, 0.7976], ["O", 0.5913, 0.6078, 0.8494], ["O", 0.7358, 0.945, 0.8519], ["La", 0.7313, 0.3099, 0.642], ["O", 0.4675, 0.2822, 0.8509], ["O", 0.3689, 0.2532, 0.7878], ["Dy", 0.1576, 0.2462, 0.7954], ["O", 0.1152, 0.7656, 0.6824], ["O", 0.1732, 0.3334, 0.628], ["Dy", 0.5871, 0.7062, 0.7229], ["O", 0.2804, 0.6384, 0.6296], ["O", 0.7349, 0.585, 0.7994], ["O", 0.7584, 0.8543, 0.9217], ["O", 0.7977, 0.3588, 0.7964], ["O", 0.0026, 0.6331, 0.8363], ["O", 0.9463, 0.4327, 0.6201], ["Dy", 0.5916, 0.679, 0.9443], ["O", 0.5192, 0.4849, 0.9658], ["O", 0.3514, 0.8808, 0.7408], ["O", 0.3711, 0.6312, 0.7396]]}, "structure_after_r2scan": {"lattice_angstrom": [[9.567, 5.524, 0.0], [-9.567, 5.524, 0.0], [0.0, 0.0, 47.756]], "sites_fractional": [["Ga", 0.9966, 0.4917, 0.5852], ["Ga", 0.169, 0.8381, 0.5865], ["Ga", 0.9991, 0.9962, 0.5917], ["Ga", 0.1724, 0.3343, 0.5896], ["Ga", 0.3227, 0.6654, 0.5917], ["Ga", 0.3352, 0.1696, 0.5899], ["Ga", 0.5109, 0.5083, 0.5894], ["Ga", 0.6625, 0.8344, 0.5892], ["Ga", 0.4957, 0.0014, 0.5907], ["Ga", 0.6664, 0.337, 0.5767], ["Ga", 0.8419, 0.6681, 0.5863], ["Ga", 0.8382, 0.1696, 0.5832], ["N", 0.1614, 0.6645, 0.5739], ["N", 0.3373, 0.0056, 0.5739], ["N", 0.1652, 0.1643, 0.5757], ["N", 0.3391, 0.5041, 0.5762], ["N", 0.4941, 0.8333, 0.5762], ["N", 0.4997, 0.3383, 0.5736], ["N", 0.6741, 0.6729, 0.5744], ["N", 0.8325, 0.9998, 0.5752], ["N", 0.6687, 0.1678, 0.5744], ["N", 0.8347, 0.5013, 0.5712], ["N", 0.0021, 0.8381, 0.5737], ["N", 0.0063, 0.3303, 0.5727], ["Ga", 0.1676, 0.6674, 0.5335], ["Ga", 0.334, 0.0011, 0.5337], ["Ga", 0.1656, 0.1657, 0.5348], ["Ga", 0.334, 0.5013, 0.5348], ["Ga", 0.4981, 0.8324, 0.5349], ["Ga", 0.4955, 0.3339, 0.5324], ["Ga", 0.6674, 0.6675, 0.5338], ["Ga", 0.8339, 0.9979, 0.5337], ["Ga", 0.6657, 0.1632, 0.5321], ["Ga", 0.8362, 0.5033, 0.5311], ["Ga", 0.001, 0.8352, 0.5334], ["Ga", 0.0025, 0.3335, 0.5323], ["N", 0.0, 0.5, 0.5197], ["N", 0.1667, 0.8333, 0.5197], ["N", 0.0, 0.0, 0.5197], ["N", 0.1667, 0.3333, 0.5197], ["N", 0.3333, 0.6667, 0.5197], ["N", 0.3333, 0.1667, 0.5197], ["N", 0.5, 0.5, 0.5197], ["N", 0.6667, 0.8333, 0.5197], ["N", 0.5, 0.0, 0.5197], ["N", 0.6667, 0.3333, 0.5197], ["N", 0.8333, 0.6667, 0.5197], ["N", 0.8333, 0.1667, 0.5197], ["Ga", 0.0, 0.5, 0.4788], ["Ga", 0.1667, 0.8333, 0.4788], ["Ga", 0.0, 0.0, 0.4788], ["Ga", 0.1667, 0.3333, 0.4788], ["Ga", 0.3333, 0.6667, 0.4788], ["Ga", 0.3333, 0.1667, 0.4788], ["Ga", 0.5, 0.5, 0.4788], ["Ga", 0.6667, 0.8333, 0.4788], ["Ga", 0.5, 0.0, 0.4788], ["Ga", 0.6667, 0.3333, 0.4788], ["Ga", 0.8333, 0.6667, 0.4788], ["Ga", 0.8333, 0.1667, 0.4788], ["N", 0.1667, 0.6667, 0.4653], ["N", 0.3333, 1.0, 0.4653], ["N", 0.1667, 0.1667, 0.4653], ["N", 0.3333, 0.5, 0.4653], ["N", 0.5, 0.8333, 0.4653], ["N", 0.5, 0.3333, 0.4653], ["N", 0.6667, 0.6667, 0.4653], ["N", 0.8333, 1.0, 0.4653], ["N", 0.6667, 0.1667, 0.4653], ["N", 0.8333, 0.5, 0.4653], ["N", 0.0, 0.8333, 0.4653], ["N", 1.0, 0.3333, 0.4653], ["Ga", 0.1667, 0.6667, 0.4244], ["Ga", 0.3333, 1.0, 0.4244], ["Ga", 0.1667, 0.1667, 0.4244], ["Ga", 0.3333, 0.5, 0.4244], ["Ga", 0.5, 0.8333, 0.4244], ["Ga", 0.5, 0.3333, 0.4244], ["Ga", 0.6667, 0.6667, 0.4244], ["Ga", 0.8333, 1.0, 0.4244], ["Ga", 0.6667, 0.1667, 0.4244], ["Ga", 0.8333, 0.5, 0.4244], ["Ga", 0.0, 0.8333, 0.4244], ["Ga", 1.0, 0.3333, 0.4244], ["N", 0.0, 0.5, 0.411], ["N", 0.1667, 0.8333, 0.411], ["N", 0.0, 0.0, 0.411], ["N", 0.1667, 0.3333, 0.411], ["N", 0.3333, 0.6667, 0.411], ["N", 0.3333, 0.1667, 0.411], ["N", 0.5, 0.5, 0.411], ["N", 0.6667, 0.8333, 0.411], ["N", 0.5, 0.0, 0.411], ["N", 0.6667, 0.3333, 0.411], ["N", 0.8333, 0.6667, 0.411], ["N", 0.8333, 0.1667, 0.411], ["Ga", 0.0, 0.5, 0.37], ["Ga", 0.1667, 0.8333, 0.37], ["Ga", 0.0, 0.0, 0.37], ["Ga", 0.1667, 0.3333, 0.37], ["Ga", 0.3333, 0.6667, 0.37], ["Ga", 0.3333, 0.1667, 0.37], ["Ga", 0.5, 0.5, 0.37], ["Ga", 0.6667, 0.8333, 0.37], ["Ga", 0.5, 0.0, 0.37], ["Ga", 0.6667, 0.3333, 0.37], ["Ga", 0.8333, 0.6667, 0.37], ["Ga", 0.8333, 0.1667, 0.37], ["N", 0.1667, 0.6667, 0.3566], ["N", 0.3333, 1.0, 0.3566], ["N", 0.1667, 0.1667, 0.3566], ["N", 0.3333, 0.5, 0.3566], ["N", 0.5, 0.8333, 0.3566], ["N", 0.5, 0.3333, 0.3566], ["N", 0.6667, 0.6667, 0.3566], ["N", 0.8333, 1.0, 0.3566], ["N", 0.6667, 0.1667, 0.3566], ["N", 0.8333, 0.5, 0.3566], ["N", 0.0, 0.8333, 0.3566], ["N", 1.0, 0.3333, 0.3566], ["H", 0.3333, 1.0, 0.3352], ["H", 0.1667, 0.1667, 0.3352], ["H", 0.3333, 0.5, 0.3352], ["H", 0.5, 0.8333, 0.3352], ["H", 0.6667, 0.6667, 0.3352], ["H", 0.6667, 0.1667, 0.3352], ["H", 0.8333, 0.5, 0.3352], ["H", 0.0, 0.8333, 0.3352], ["H", 1.0, 0.3333, 0.3352], ["Ga", 0.9999, 0.5013, 0.9961], ["Ga", 0.1671, 0.8292, 0.0058], ["Ga", 0.0062, 0.0011, 0.9987], ["Ga", 0.1558, 0.3247, 0.9971], ["Ga", 0.3412, 0.6619, 0.9978], ["Ga", 0.338, 0.1648, 0.9975], ["Ga", 0.4944, 0.4899, 0.0021], ["Ga", 0.6689, 0.8355, 0.0087], ["Ga", 0.4853, 0.9845, 0.0015], ["Ga", 0.667, 0.3348, 0.0013], ["Ga", 0.8284, 0.6605, 0.9978], ["Ga", 0.822, 0.1631, 0.9966], ["N", 0.1732, 0.6643, 0.0123], ["N", 0.3278, 0.9988, 0.015], ["N", 0.1704, 0.1662, 0.0125], ["N", 0.3252, 0.4908, 0.013], ["N", 0.4988, 0.8278, 0.0153], ["N", 0.499, 0.3277, 0.015], ["N", 0.6648, 0.6646, 0.0137], ["N", 0.838, 0.0033, 0.0127], ["N", 0.6567, 0.1571, 0.0129], ["N", 0.8363, 0.5024, 0.0135], ["N", 0.9972, 0.8283, 0.0125], ["N", 0.9915, 0.3295, 0.0111], ["Ga", 0.1672, 0.664, 0.054], ["Ga", 0.3335, 0.0022, 0.0553], ["Ga", 0.1688, 0.1681, 0.0532], ["Ga", 0.3309, 0.498, 0.0536], ["Ga", 0.4976, 0.8324, 0.0557], ["Ga", 0.4996, 0.3315, 0.0547], ["Ga", 0.6666, 0.6641, 0.0551], ["Ga", 0.8369, 0.004, 0.0545], ["Ga", 0.666, 0.1658, 0.0537], ["Ga", 0.8346, 0.5006, 0.0538], ["Ga", 0.9982, 0.8327, 0.0542], ["Ga", 0.9991, 0.3332, 0.0526], ["N", 0.0, 0.5, 0.0678], ["N", 0.1667, 0.8333, 0.0678], ["N", 0.0, 0.0, 0.0678], ["N", 0.1667, 0.3333, 0.0678], ["N", 0.3333, 0.6667, 0.0678], ["N", 0.3333, 0.1667, 0.0678], ["N", 0.5, 0.5, 0.0678], ["N", 0.6667, 0.8333, 0.0678], ["N", 0.5, 0.0, 0.0678], ["N", 0.6667, 0.3333, 0.0678], ["N", 0.8333, 0.6667, 0.0678], ["N", 0.8333, 0.1667, 0.0678], ["Ga", 0.0, 0.5, 0.1088], ["Ga", 0.1667, 0.8333, 0.1088], ["Ga", 0.0, 0.0, 0.1088], ["Ga", 0.1667, 0.3333, 0.1088], ["Ga", 0.3333, 0.6667, 0.1088], ["Ga", 0.3333, 0.1667, 0.1088], ["Ga", 0.5, 0.5, 0.1088], ["Ga", 0.6667, 0.8333, 0.1088], ["Ga", 0.5, 0.0, 0.1088], ["Ga", 0.6667, 0.3333, 0.1088], ["Ga", 0.8333, 0.6667, 0.1088], ["Ga", 0.8333, 0.1667, 0.1088], ["N", 0.1667, 0.6667, 0.1222], ["N", 0.3333, 1.0, 0.1222], ["N", 0.1667, 0.1667, 0.1222], ["N", 0.3333, 0.5, 0.1222], ["N", 0.5, 0.8333, 0.1222], ["N", 0.5, 0.3333, 0.1222], ["N", 0.6667, 0.6667, 0.1222], ["N", 0.8333, 1.0, 0.1222], ["N", 0.6667, 0.1667, 0.1222], ["N", 0.8333, 0.5, 0.1222], ["N", 0.0, 0.8333, 0.1222], ["N", 1.0, 0.3333, 0.1222], ["Ga", 0.1667, 0.6667, 0.1632], ["Ga", 0.3333, 1.0, 0.1632], ["Ga", 0.1667, 0.1667, 0.1632], ["Ga", 0.3333, 0.5, 0.1632], ["Ga", 0.5, 0.8333, 0.1632], ["Ga", 0.5, 0.3333, 0.1632], ["Ga", 0.6667, 0.6667, 0.1632], ["Ga", 0.8333, 1.0, 0.1632], ["Ga", 0.6667, 0.1667, 0.1632], ["Ga", 0.8333, 0.5, 0.1632], ["Ga", 0.0, 0.8333, 0.1632], ["Ga", 1.0, 0.3333, 0.1632], ["N", 0.0, 0.5, 0.1766], ["N", 0.1667, 0.8333, 0.1766], ["N", 0.0, 0.0, 0.1766], ["N", 0.1667, 0.3333, 0.1766], ["N", 0.3333, 0.6667, 0.1766], ["N", 0.3333, 0.1667, 0.1766], ["N", 0.5, 0.5, 0.1766], ["N", 0.6667, 0.8333, 0.1766], ["N", 0.5, 0.0, 0.1766], ["N", 0.6667, 0.3333, 0.1766], ["N", 0.8333, 0.6667, 0.1766], ["N", 0.8333, 0.1667, 0.1766], ["Ga", 0.0, 0.5, 0.2175], ["Ga", 0.1667, 0.8333, 0.2175], ["Ga", 0.0, 0.0, 0.2175], ["Ga", 0.1667, 0.3333, 0.2175], ["Ga", 0.3333, 0.6667, 0.2175], ["Ga", 0.3333, 0.1667, 0.2175], ["Ga", 0.5, 0.5, 0.2175], ["Ga", 0.6667, 0.8333, 0.2175], ["Ga", 0.5, 0.0, 0.2175], ["Ga", 0.6667, 0.3333, 0.2175], ["Ga", 0.8333, 0.6667, 0.2175], ["Ga", 0.8333, 0.1667, 0.2175], ["N", 0.1667, 0.6667, 0.2309], ["N", 0.3333, 1.0, 0.2309], ["N", 0.1667, 0.1667, 0.2309], ["N", 0.3333, 0.5, 0.2309], ["N", 0.5, 0.8333, 0.2309], ["N", 0.5, 0.3333, 0.2309], ["N", 0.6667, 0.6667, 0.2309], ["N", 0.8333, 1.0, 0.2309], ["N", 0.6667, 0.1667, 0.2309], ["N", 0.8333, 0.5, 0.2309], ["N", 0.0, 0.8333, 0.2309], ["N", 1.0, 0.3333, 0.2309], ["H", 0.3333, 1.0, 0.2523], ["H", 0.1667, 0.1667, 0.2523], ["H", 0.3333, 0.5, 0.2523], ["H", 0.5, 0.8333, 0.2523], ["H", 0.6667, 0.6667, 0.2523], ["H", 0.6667, 0.1667, 0.2523], ["H", 0.8333, 0.5, 0.2523], ["H", 0.0, 0.8333, 0.2523], ["H", 1.0, 0.3333, 0.2523], ["O", 0.4771, 0.9735, 0.9069], ["O", 0.5096, 0.4907, 0.7349], ["La", 0.2752, 0.733, 0.7061], ["O", 0.4977, 0.5843, 0.9083], ["La", 0.8821, 0.0381, 0.7436], ["O", 0.3096, 0.2745, 0.8985], ["O", 0.8987, 0.8282, 0.8433], ["O", 0.7068, 0.8212, 0.7601], ["O", 0.7167, 0.6616, 0.6914], ["O", 0.254, 0.9639, 0.8581], ["O", 0.12, 0.7839, 0.9156], ["Dy", 0.0464, 0.7978, 0.8715], ["O", 0.4388, 0.2036, 0.7255], ["O", 0.0003, 0.9585, 0.8927], ["La", 0.249, 0.0567, 0.7524], ["La", 0.4092, 0.1469, 0.885], ["O", 0.0139, 0.2234, 0.6955], ["La", 0.734, 0.488, 0.8396], ["O", 0.3647, 0.3789, 0.6833], ["Dy", 0.5661, 0.3984, 0.7015], ["O", 0.6582, 0.8301, 0.6273], ["O", 0.1286, 0.0391, 0.8084], ["Dy", 0.7314, 0.7718, 0.8802], ["O", 0.8634, 0.647, 0.6239], ["O", 0.8169, 0.313, 0.8484], ["O", 0.3631, 0.1942, 0.6268], ["Dy", 0.0456, 0.6345, 0.6444], ["O", 0.0675, 0.4854, 0.7206], ["O", 0.4182, 0.9545, 0.6864], ["Dy", 0.3323, 0.3323, 0.9408], ["O", 0.5164, 0.1399, 0.7791], ["Dy", 0.5533, 0.0808, 0.7269], ["La", 0.7089, 0.1234, 0.8775], ["Dy", 0.9478, 0.4439, 0.7633], ["O", 0.1196, 0.4604, 0.7913], ["O", 0.0152, 0.9988, 0.9611], ["La", 0.2428, 0.3935, 0.7225], ["Dy", 0.2866, 0.7202, 0.7753], ["O", 0.5351, 0.0653, 0.8404], ["La", 0.0559, 0.4521, 0.8403], ["O", 0.644, 0.2306, 0.6869], ["La", 0.309, 0.766, 0.9271], ["O", 0.4516, 0.759, 0.8069], ["O", 0.1431, 0.2899, 0.8416], ["La", 0.6768, 0.7817, 0.8085], ["O", 0.4227, 0.9345, 0.9656], ["O", 0.8352, 0.6531, 0.8963], ["O", 0.1729, 0.8431, 0.6242], ["Dy", 0.5722, 0.1308, 0.9449], ["O", 0.5127, 0.0399, 0.628], ["O", 0.8061, 0.6657, 0.9598], ["O", 0.4429, 0.6866, 0.6816], ["La", 0.3706, 0.8277, 0.8439], ["Dy", 0.3611, 0.1075, 0.8164], ["Dy", 0.9816, 0.063, 0.8542], ["O", 0.2584, 0.8679, 0.8037], ["O", 0.6633, 0.9514, 0.7107], ["Dy", 0.9612, 0.8338, 0.9314], ["O", 0.8978, 0.1041, 0.795], ["O", 0.3734, 0.1737, 0.9595], ["O", 0.0171, 0.5435, 0.9594], ["La", 0.3751, 0.4571, 0.866], ["O", 0.7653, 0.4582, 0.7325], ["O", 0.6517, 0.2701, 0.9079], ["Dy", 0.3656, 0.5133, 0.6499], ["O", 0.6888, 0.3374, 0.9641], ["La", 0.9268, 0.6862, 0.7177], ["O", 0.8737, 0.4831, 0.6729], ["Dy", 0.8762, 0.3192, 0.7016], ["O", 0.0113, 0.9003, 0.7414], ["O", 0.8139, 0.1667, 0.6485], ["O", 0.0568, 0.6707, 0.7627], ["La", 0.8281, 0.4835, 0.9298], ["Dy", 0.7444, 0.7144, 0.6472], ["La", 0.2947, 0.0127, 0.6562], ["O", 0.1322, 0.2006, 0.7501], ["O", 0.4, 0.6728, 0.9617], ["Dy", 0.0085, 0.1723, 0.6521], ["O", 0.9727, 0.9814, 0.63], ["Dy", 0.9362, 0.1096, 0.9327], ["O", 0.5488, 0.5345, 0.6277], ["La", 0.7072, 0.154, 0.8028], ["O", 0.7797, 0.1285, 0.9587], ["O", 0.93, 0.1752, 0.8909], ["La", 0.5892, 0.3952, 0.7705], ["La", 0.5948, 0.941, 0.6633], ["O", 0.1359, 0.2946, 0.9588], ["O", 0.7958, 0.2137, 0.7435], ["O", 0.2597, 0.607, 0.8683], ["La", 0.0112, 0.793, 0.7996], ["O", 0.5971, 0.6168, 0.8494], ["O", 0.7402, 0.9477, 0.854], ["La", 0.7186, 0.3084, 0.6426], ["O", 0.4787, 0.2971, 0.8472], ["O", 0.3549, 0.2674, 0.7878], ["Dy", 0.1417, 0.2428, 0.7958], ["O", 0.1057, 0.7736, 0.6822], ["O", 0.171, 0.3371, 0.6278], ["Dy", 0.576, 0.713, 0.7235], ["O", 0.2746, 0.6386, 0.6288], ["O", 0.7381, 0.609, 0.7994], ["O", 0.7679, 0.8711, 0.9249], ["O", 0.7847, 0.385, 0.7955], ["O", 0.9991, 0.6356, 0.8391], ["O", 0.9409, 0.4357, 0.6205], ["Dy", 0.5944, 0.6818, 0.9449], ["O", 0.5077, 0.4806, 0.9648], ["O", 0.3503, 0.8952, 0.7428], ["O", 0.3622, 0.6401, 0.7404]]}, "definitions": "The barrier for holes is the channel's valence edge less the insulator's, and that for electrons is the insulator's conduction edge less the channel's. By our own rule, the glass's valence edge passes over one filled level for every 20 anions, which in oxides usually puts it 0.2 to 0.7 eV under the highest, and with nitrogen can put it further. Its conduction edge passes over up to as many empty levels that are spread over fewer than ten atoms.", "run_times": ["r²SCAN and HSE06 on the channel's crystal in our DFT code (4 atoms): 11 s on 16 vCPUs (Intel Xeon).", "melt, quench and vibrations of the glass with PET-MAD, 6 runs (95 atoms): 1,650 to 1,878 s each on 4 vCPUs (AMD EPYC).", "r²SCAN relaxation of the glass in our DFT code, 6 runs (95 atoms): 185 to 616 s each on 16 vCPUs (AMD EPYC, Intel Xeon).", "levels of the glass in our DFT code, once with HSE06 and twice with dielectric-dependent PBE0, 6 runs (95 atoms): 263 to 731 s each on 16 vCPUs (AMD EPYC, Intel Xeon).", "melt and quench of the insulator on the channel with PET-MAD, 10 runs (277 atoms): 744 to 3,292 s each on 16 vCPUs (AMD EPYC, Intel Xeon).", "r²SCAN relaxation of the stack in our DFT code, 10 runs (367 atoms): 502 to 929 s each on 16 vCPUs (AMD EPYC, Intel Xeon)."]}